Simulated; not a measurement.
{"formula": "MgPtSi", "space_group": "Pnma", "property": "relaxed structure and formation energy", "method": {"name": "r²SCAN", "program": "our DFT code", "known_error": "On alloys and other crystals with few anions or none in our tests, it missed measured formation enthalpies by 0.05 eV per atom and volumes by 1.5% on average. Its competing phases and elements may have used any of our builds. Put on one zero, their energies agreed within 0.13 meV per atom in nine of ten, but about one magnetic run in fifty ended in another state."}, "notes": ["A learned potential took the relaxation's first steps, and DFT finished it. No distortion of lower symmetry was looked for, except any that an order of spins or orbitals brings, so the crystal may be unstable against one.", "The values with spin–orbit coupling rest on a further run, with no atom moved. All the others leave it out. In our tests on six compounds, our DFT code and VASP differed by 0.01 eV per atom on average in the coupling's effect on the formation energy.", "The hull is built from a list of measured and predicted phases of these elements, in the same method. Most of those were relaxed by a learned potential and then loosely by DFT, which in a few left the potential's cell as it was.", "In our tests the cohesive energies of 22 transition metals missed by 0.4 eV per atom on average, and a compound carries its elements' errors in proportion.", "The states at the Fermi level are averaged over about 0.1 eV.", "A crystal with this formula and space group has been made, but this one began from another, predicted structure, and needn't have the same arrangement of atoms.", "The formation energy is relative to hcp Mg, fcc Pt and diamond Si."], "values": {"formation_energy_eV_per_atom": -0.768, "energy_above_hull_meV_per_atom": 5, "cohesive_energy_eV_per_atom": 4.79, "band_gap_eV": 0.0, "states_at_fermi_level_per_eV_per_atom": 0.28, "unenhanced_sommerfeld_coefficient_mJ_per_K2_per_mol_of_atoms": 0.65, "density_g_per_cm3": 8.57, "volume_Å3_per_atom": 15.99, "magnetic_order": "none", "formation_energy_with_spin_orbit_eV_per_atom": -0.757, "band_gap_with_spin_orbit_eV": 0.0, "states_at_fermi_level_with_spin_orbit_per_eV_per_atom": 0.28, "dimensions_of_bonding": 3, "is_polar": false, "nearest_neighbours_Å": {"Pt–Si": 2.45, "Mg–Pt": 2.76}, "neighbours": {"Mg": "5 Pt (2 at 2.76, 1 at 2.80 and 2 at 2.85 Å), 6 Si at 2.90 to 3.12 Å and 4 Mg (2 at 3.22 and 2 at 3.44 Å)", "Pt": "4 Si (2 at 2.45 and 2 at 2.48 Å) and 5 Mg (2 at 2.76, 1 at 2.80 and 2 at 2.85 Å)", "Si": "4 Pt (2 at 2.45 and 2 at 2.48 Å), 6 Mg at 2.90 to 3.12 Å and 2 Si at 2.96 Å [distorted cuboctahedron]"}, "shortest_distances_of_other_pairs_Å": {"Pt–Pt": 3.64}, "lowest_mixture_of_other_formulas": [{"formula": "Mg4Pt4Si3", "space_group": "C2/c", "share_of_atoms": 0.917, "formation_energy_eV_per_atom": -0.844, "structure_is_by_analogy": true}, {"formula": "Si", "share_of_atoms": 0.083}], "energy_above_that_mixture_meV_per_atom": 5}, "measured": ["Measured on MgPtSi (phase not stated): band gap 0 eV (a metal, no gap)."], "structure": {"cell": {"a": 6.422, "b": 4.005, "c": 7.459}, "sites": [["Mg", "4c", 0.0275, 0.25, 0.167], ["Pt", "4c", 0.2868, 0.25, 0.8648], ["Si", "4c", 0.1573, 0.25, 0.5554]], "relaxed_in": "r²SCAN", "before_relaxation": {"source": "a calculated one from the Alexandria database", "space_group": "Pnma", "cell": {"a": 6.513, "b": 3.979, "c": 7.551}, "sites": [["Mg", "4c", 0.0268, 0.25, 0.1667], ["Pt", "4c", 0.286, 0.25, 0.8659], ["Si", "4c", 0.1569, 0.25, 0.558]]}}, "notes_on_the_results": {"notes": ["Another structure of this formula, one built by analogy with a form of CaPtSi, in space group F-43m, lies 130 meV per atom above the crystal.", "No lower state came from starting with parallel spins."]}, "run_times": {"relaxation_and_ground_state": ["The learned potential PET-MAD, first guess at the structure, which DFT may not use (12 atoms): 13 s on 4 vCPUs (Intel Xeon).", "Our DFT code, r²SCAN single point, 5 runs (12 atoms): from 12 s (168 k-points, light settings) to 27 s (450 k-points) on 4 vCPUs (AMD EPYC), summing to 92 s.", "Our DFT code, r²SCAN relaxation, 2 runs (12 atoms): 13 s (224 k-points, 8 steps) and 15 s (450 k-points, 6 steps) on 16 vCPUs (AMD EPYC).", "Our DFT code, r²SCAN single point with band energies (12 atoms, 224 k-points, bands at 226 k-points): 9 s on 16 vCPUs (AMD EPYC).", "Our DFT code, r²SCAN single point with density of states (12 atoms, 108 k-points, 864-point k-mesh for the density of states): 9 s on 16 vCPUs (AMD EPYC).", "Our DFT code, r²SCAN+SOC single point with density of states (12 atoms, 108 k-points, 864-point k-mesh for the density of states): 22 s on 16 vCPUs (AMD EPYC).", "Together these used 25 vCPU-minutes."]}}